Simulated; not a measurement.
{"formula": "Bi3InO6", "space_group": "R-3", "property": "point defect", "of": {"defect": "Fe on In's site", "site": ["In", "3a", 0, 0, 0]}, "method": {"name": "HSE06 supercell at one k-point, with the atoms held where r²SCAN left them after a search in PBEsol, and corrected for its size", "program": "VASP 6.6.1, with our DFT code for the band gap and the permittivities, and pydefect 0.10.1 for the correction", "known_error": "Twelve levels of V to Ni in five semiconductors, none an oxide or halide, lay 0.2 eV too near the valence band on average and up to 0.75."}, "notes": ["Only the nearest neighbours are listed, so longer bonds may be left out.", "The remaining notes are on the crystal's structure and ground state.", "With spin–orbit coupling a gap in r²SCAN is usually too narrow, so it needn't be nearer the real one than the gap without."], "caution": "Some of these results are doubtful; see the notes after them.", "values": {"host_band_gap_eV": 3.38, "stable_charges": [2, 1, 0, -1], "transition_levels": [{"charges": "+2/+1", "above_valence_band_eV": 0.14, "below_conduction_band_eV": 3.25}, {"charges": "+1/0", "above_valence_band_eV": 0.32, "below_conduction_band_eV": 3.06}, {"charges": "0/-1", "above_valence_band_eV": 2.13, "below_conduction_band_eV": 1.25}]}, "structure": {"cell": {"a": 10.327, "c": 10.749}, "sites": [["Bi", "18f", 0.05, 0.2571, 0.2031], ["In", "3a", 0, 0, 0], ["In", "3b", 0, 0, 0.5], ["O", "18f", 0.0202, 0.1725, 0.8715], ["O", "18f", 0.0562, 0.2017, 0.3936]], "relaxed_in": "r²SCAN", "starting_structure": "a calculated one from the Alexandria database"}, "ground_state": {"method": "r²SCAN", "program": "our DFT code", "energy_above_hull_meV_per_atom": 59, "magnetic_order": "none"}, "notes_on_the_results": {"notes": ["Charges from +3 to −3 were calculated, in a supercell of 60 atoms whose images lie 10.3 Å apart. There, at one mean-value k-point, away from Γ, VASP relaxed 38 defect structures with PBEsol, and then, with r²SCAN, the best at each charge that the defect held. A relaxation stops, often at its first step in the second functional, once it is predicted to gain under 4 meV more in the first or 8 meV in the second, and that gain is counted. One that runs out of steps may have up to 50 meV left. The size correction (after Kumagai and Oba) uses a static permittivity of 15 to 28 by axis. Of two sites it is on the one that is lowest at a charge of −1, by 1.33 eV in PBEsol. Its other charges were started only there, and on another site its levels may differ.", "VASP then ran HSE06 on seven of the defect's structures and on the perfect cell, with the atoms held. Those are the states that were stable in r²SCAN or might become so, with any other spin that lay lowest in PBEsol but that neither of the two could hold, and the hybrid hasn't tested any other charge. The valence-band top is the perfect cell's highest level, moved by r²SCAN's step from its k-point to the true top, and the gap of 3.4 eV is HSE06's by our DFT code. These values leave out spin–orbit coupling, which narrows the ground state's gap by 0.23 eV.", "As the Fermi level rises through the gap, the defect's charge goes from +2 to +1, then 0, then −1. (+2/+1) lies 0.14 eV above the valence-band top and 3.25 eV below the conduction-band bottom. (+1/0) lies 0.32 eV above the valence-band top and 3.06 eV below the conduction-band bottom. (0/−1) lies 2.13 eV above the valence-band top and 1.25 eV below the conduction-band bottom.", "Counting from the valence-band top, the study from r²SCAN's energies, in the same gap, has (+2/+1) at 0.86 eV; (+1/0) at 1.00 eV; (0/−1) at 2.51 eV.", "At a charge of −1, with four unpaired electrons and 94% of the atoms' spin on one Fe, it has 6 O at 2.11 to 2.21 Å, where In had 6 O at 2.18 Å. At a charge of 0, with five unpaired electrons and 86% of the atoms' spin on one Fe, it has 6 O at 2.05 Å, where In had 6 O at 2.18 Å. At a charge of +1, with four unpaired electrons and 91% of the atoms' spin on one Fe, it has 6 O at 1.86 to 2.19 Å, where In had 6 O at 2.18 Å. At a charge of +2, with three unpaired electrons and 92% of the atoms' spin on one Fe, it has 6 O at 1.88 Å, where In had 6 O at 2.18 Å.", "In HSE06 some of the charge is in a band at a charge of +3 and −3, so those are left out.", "Where Fe has a partly filled d or f shell, its levels are less sure, since its structures and spins come from semilocal functionals, and a hybrid too can misplace such a shell. That near the valence-band top, and at so high a charge, (+2/+1) may not lie in the gap at all, given the error of the correction for the cell's size.", "These further numbers aren't settled. A state at a charge of +3 isn't counted, since some of the charge is in a band. If it is counted, then by HSE06's own states, at +3, +2, +1, 0, −1, −2 and −3, (+3/+1) lies 0.29 eV above the valence-band top. The energy of so spread a hole depends on the cell. At its one k-point, the perfect crystal's highest filled level lies 0.02 eV below the valence-band top, and the hole gains up to 0.13 eV by exchange with itself.", "The charge +1 is stable by only 0.09 eV, which is within this method's error, so it may not be stable at all. In such a compound of Bi, HSE06's gap may be too wide as well as too narrow, and the levels' depths err with it.", "The remaining notes are on the crystal's structure and ground state.", "Without spin–orbit coupling, a wide gap in r²SCAN of an oxide of Bi is typically within about 10% of the measured edge of absorption."]}, "run_times": {"this_property": ["Our DFT code, r²SCAN single point (20 atoms, 54 k-points): 14 s on 4 vCPUs (Intel Xeon Platinum 8488C).", "Our DFT code, HSE06 single point with band energies (20 atoms, 54 k-points, bands at 3 k-points): 2.9 min on 16 vCPUs (AMD EPYC).", "Our DFT code, r²SCAN single point with band energies (20 atoms, 81 k-points, bands at 4 k-points): 11 s on 4 vCPUs (Intel Xeon 6975P-C).", "Our DFT code, r²SCAN DFPT Γ-point phonons, permittivity and Born charges with their ground state (20 atoms, 54 k-points, further k-points of its own for the field's response): 74 s on 16 vCPUs (AMD EPYC).", "pydefect, finite-size charge corrections, 48 runs: 2 to 4 s each on 4 vCPUs, summing to 2.0 min.", "Its runs, timed or not, include those on the perfect crystal, and the semilocal search for the defect's structures."]}}